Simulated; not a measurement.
{"formula": "Ni2InSn2", "space_group": "Pmmn", "property": "orbital make-up of the electronic states", "method": {"name": "r²SCAN, with Löwdin's projections of the states", "program": "our DFT code", "known_error": "In our tests on 61 crystals, our DFT code and VASP agreed within 0.05 eV on a centre and 1 point on a share nine times in ten, but another choice of orbitals often changes a share by 10 to 60% of itself, and typically moves a centre by 0.1 eV, or by 0.3 for an early metal's d and 0.7 for a metal's p."}, "notes": ["Our DFT code projects the states on free atoms' orbitals, made orthogonal by Löwdin's method, and our own script averages over energy, so counts and shares are approximate.", "A shell's centre is the mean energy of the middle 80% of its filled states, over all its element's atoms, and its marks are the means around their 10% and 90% points. Its count includes its share of the bonds, so a formally empty shell has one too.", "Energies are from the Fermi level, and states are counted down to −12 eV, or −17 for In 5s, In 5p, Sn 5s and Sn 5p. A shell may have gaps between its marks, so its centre is a mean and needn't be a level. Weight in a distant band can pull a mark far out, and the centre too.", "Densities of states are of both spins, and are converged to about 5%, except beside narrow peaks and in dips. Those at the Fermi level are averaged over about 0.1 eV, so beside a steep edge they take in its tail.", "The rest of the states lies in shells that aren't named, such as most elements' outer s, or in no orbital, as between the atoms. Most metals' empty p shells aren't projected on, so their neighbours' counts and shares take in part of that weight.", "These states are calculated without spin–orbit coupling, which would split In 5p and Sn 5p."], "values": {"filled_shells": {"Ni 3d": {"electrons_per_atom": 9.0, "centre_eV": -2.19, "lower_mark_eV": -3.6, "upper_mark_eV": -1.2}, "In 5s": {"electrons_per_atom": 1.1, "centre_eV": -6.68, "lower_mark_eV": -10.2, "upper_mark_eV": -2.7}, "In 5p": {"electrons_per_atom": 2.2, "centre_eV": -4.57, "lower_mark_eV": -9.7, "upper_mark_eV": -1.2}, "Sn 5s": {"electrons_per_atom": 1.4, "centre_eV": -8.1, "lower_mark_eV": -10.8, "upper_mark_eV": -3.1}, "Sn 5p": {"electrons_per_atom": 2.7, "centre_eV": -4.13, "lower_mark_eV": -8.2, "upper_mark_eV": -1.2}}, "states_at_the_fermi_level_per_eV_per_atom": 0.29, "mean_states_per_eV_per_atom_in_ranges_from_the_fermi_level": {"−1.5 to 0 eV": 0.56, "−0.3 to 0 eV": 0.27, "0 to 0.3 eV": 0.33, "0 to 1.5 eV": 0.39}, "shares_at_the_fermi_level_percent": {"Ni 3d": 45, "Sn 5p": 24, "Sn 5s": 11, "In 5p": 9, "In 5s": 6, "the rest": 6}, "states_at_the_fermi_level_per_eV_per_atom_of_its_element": {"Ni 3d": 0.32, "In 5s": 0.08, "In 5p": 0.13, "Sn 5s": 0.081, "Sn 5p": 0.17}}, "structure": {"origin_choice": 2, "cell": {"a": 4.39, "b": 4.476, "c": 9.167}, "sites": [["Ni", "2a", 0.25, 0.25, 0.0059], ["Ni", "2a", 0.25, 0.25, 0.3362], ["In", "2b", 0.25, 0.75, 0.172], ["Sn", "2b", 0.25, 0.75, 0.497], ["Sn", "2b", 0.25, 0.75, 0.8334]], "relaxed_in": "r²SCAN", "starting_structure": "a calculated one from the Alexandria database"}, "ground_state": {"method": "r²SCAN", "program": "our DFT code", "energy_above_hull_meV_per_atom": 93, "magnetic_order": "none"}, "notes_on_the_results": {"notes": ["Within 1.5 eV of the Fermi level the density of states, per eV and atom and averaged over about 0.1 eV, is highest (0.99) at the lower end of that range. Within 1.5 eV of the Fermi level it is lowest (0.27) at −0.15 eV."]}, "run_times": {"this_property": ["Our DFT code, r²SCAN single point with density of states (10 atoms, 256 k-points, 1,575-point k-mesh for the density of states): 55 s on 16 vCPUs (Intel Xeon)."]}}